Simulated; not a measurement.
{"formula": "Sn3BrF5", "space_group": "P2_1/c", "property": "band gap under pressure", "method": {"name": "r²SCAN, from cells of slightly less and more volume with the shape and atoms relaxed, at 0 K", "program": "dft", "known_error": "In our tests of r²SCAN on nine mostly stiff crystals without moments, the gap's dE/d ln V was on average 1.0 eV from the measured one and its dE/dP 7 meV per GPa, though a soft crystal's error per GPa can be many times that."}, "notes": ["The slopes leave out spin–orbit coupling, which can change them.", "The remaining notes are on the crystal's structure and ground state.", "The gap of a halide in r²SCAN is typically 25 to 35% too narrow, by our tests."], "caution": "Some of these results are doubtful; see the notes after them.", "structure": {"cell": {"a": 4.399, "b": 12.552, "c": 13.483, "beta": 109.01}, "sites": [["Sn", "4e", 0.0079, 0.1242, 0.1568], ["Sn", "4e", 0.4491, 0.1624, 0.8717], ["Sn", "4e", 0.5014, 0.6048, 0.8982], ["Br", "4e", 0.1424, 0.6167, 0.1238], ["F", "4e", 0.1021, 0.6219, 0.5123], ["F", "4e", 0.13, 0.163, 0.6551], ["F", "4e", 0.2838, 0.6082, 0.7273], ["F", "4e", 0.3671, 0.5053, 0.3783], ["F", "4e", 0.4181, 0.7211, 0.393]], "relaxed_in": "r²SCAN", "starting_structure": "a measured one from the Crystallography Open Database"}, "values": {"gap_slope_with_pressure_meV_per_GPa": -109, "gap_slope_with_log_volume_eV": 1.94, "least_direct_gap_slope_with_log_volume_eV": 2.41, "hydrostatic_bulk_modulus_GPa": 17.7}, "ground_state": {"method": "r²SCAN", "program": "dft", "energy_above_hull_meV_per_atom": 9, "band_gap_eV": 3.41, "band_gap_with_spin_orbit_eV": 3.36, "magnetic_order": "none"}, "notes_on_the_results": {"notes": ["With 2% less and more volume (steps of 0.02 in ln V), and the shape and atoms relaxed, the pressure changes by +0.38 and −0.32 GPa, which is a bulk modulus of 17.7 GPa. Each 1% of volume changes a by 0.65%, b by 0.10% and c by 0.28%, and the angles too.", "The r²SCAN gap changes by −39 meV when squeezed and by +38 meV when stretched, so dE/d ln V is 1.94 eV and dE/dP is −109.5 meV per GPa.", "The least direct gap changes by −50 meV when squeezed and by +46 meV when stretched, so its dE/d ln V is 2.41 eV and its dE/dP is −136.0 meV per GPa.", "Its elastic constants didn't settle whether the structure is mechanically stable, and these results are for it with its symmetry kept."]}, "run_times": {"this_property": ["r²SCAN relaxation in a fixed cell, 7 runs (36 atoms, 56 k-points): from 45 s (1 step) to 3.1 min (7 steps) on 16 vCPUs, summing to 11 min.", "r²SCAN single point with band energies, 3 runs (36 atoms, 12 k-points, bands at 76 k-points): 30 to 56 s each on 16 vCPUs, summing to 2.1 min.", "Together these used 3.6 vCPU-hours."]}}